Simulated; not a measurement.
{"formula": "K2PuCl6", "space_group": "P-1", "property": "refractive index and optical absorption", "method": {"name": "r²SCAN+rVV10 by independent particles, moved to HSE06's gap, without excitons, local fields, phonons or spin–orbit coupling", "program": "dft", "known_error": "We have no test on magnets, and in our tests on 54 other crystals with direct gaps over 1.2 eV, it missed the refractive index measured below the gap by 3% on average."}, "notes": ["Spin–orbit coupling, which is left out, splits a partly filled f shell, and may change the gap and this spectrum markedly.", "The onsets share the error of HSE06's gap. We have no test on such magnets, and in our tests on four magnetic dioxides of actinides HSE06 missed the measured gap by 0.3 eV on average.", "The remaining notes are on the crystal's structure and ground state.", "The crystal's structure is within 0.1 Å of space group C2/m.", "A real form can lie above another if it is made at high pressure or temperature. DFT can also misrank two forms, as r²SCAN puts rutile above anatase, and hcp Co above bcc.", "A partly filled 5f shell has several states in r²SCAN, and a calculation can end in one that is up to 0.1 eV per atom above the lowest, with another gap and another ranking of the magnetic orders. An order of the 5f electrons can distort a crystal far more here than it really does: in our tests it strained a cubic one by 3.5%.", "r²SCAN puts the filled 5f levels of plutonium too high and the empty ones too low, so the real gap may be much wider than r²SCAN's, as it was by 1.5 to 2 eV in our tests of three dioxides.", "r²SCAN+rVV10 can choose the wrong magnetic order, or give one to a crystal that really has none."], "caution": "The crystal's structure or ground state is in some doubt; see the notes after the results.", "values": {"refractive_index_at_long_wavelengths": 1.72, "electronic_permittivity": 2.97, "refractive_index_at_589_nm": 1.76, "refractive_index_at_589_nm_by_polarisation": {"along a": 1.74, "nearly perpendicular to the ac plane": 1.74, "at 29° from c": 1.79}, "birefringence_at_long_wavelengths": 0.04, "birefringence_at_589_nm": 0.05, "abbe_number": 26, "onset_of_direct_absorption_at_1_per_μm_eV": 3.03, "onset_above_band_gap_eV": 0.11, "onset_of_direct_absorption_at_10_per_μm_eV": 4.38, "direct_absorption_at_589_nm_per_μm": 0, "efficiency_of_an_ideal_solar_cell_0.5_μm_thick_by_direct_absorption_percent": 2.5}, "structure": {"cell": {"a": 7.044, "b": 7.065, "c": 7.301, "alpha": 90.16, "beta": 118.62, "gamma": 119.75}, "sites": [["K", "2i", 0.487, 0.2503, 0.7214], ["Pu", "1a", 0, 0, 0], ["Cl", "2i", 0.0047, 0.802, 0.7042], ["Cl", "2i", 0.0826, 0.337, 0.8374], ["Cl", "2i", 0.4979, 0.2024, 0.2909]], "relaxed_in": "r²SCAN+rVV10", "starting_structure": "a measured one from the Crystallography Open Database"}, "ground_state": {"method": "r²SCAN+rVV10", "program": "dft", "energy_above_hull_meV_per_atom": 9, "magnetic_order": "ferromagnetic", "kind_of_order_is_decided_in_this_method": false}, "notes_on_the_results": {"notes": ["Every transition is moved up by 1.78 eV, which makes the least direct gap 3.02 eV, as in HSE06. The band gap in HSE06 is 2.92 eV, and without phonons nothing is absorbed between the two.", "The transition across r²SCAN+rVV10's least direct gap, at Γ, is forbidden or nearly so: its Kane energy 2|p|²/m is under 0.01 eV. No transition at that point up to 3.0 eV higher has a mean Kane energy of 1 eV.", "Some polarisation reaches 1 per μm at 3.02 eV, and each has done so by 3.40 eV. But they don't all reach it at once until 4.28 eV.", "Up to 10 eV, the mean ε₂, smoothed, has 5 peaks, of which the lowest in energy and the most prominent are 1.1 at 4.5 eV, 2.0 at 6.3 eV, 2.4 at 7.3 eV and 2.9 at 8.9 eV.", "Sunlight (AM1.5G) offers 2.3 mA/cm² above the band gap of 2.92 eV, of which a film 500 nm thick on a mirror, with no reflection at its front, absorbs 1.0 by direct transitions. With only the radiative loss of a perfect absorber with that gap, a film's efficiency would be 2.5%. That is as uncertain as the absorption near the edge.", "The shift exceeds the gap that it corrects, so the strength of the absorption near the edge is uncertain. Where that absorption is strong, the index is uncertain too, even at long wavelengths. In a magnet one shift for all transitions is crude, and those within an ion's own shell, which colour many such crystals, are missing. With Pu, spin–orbit coupling could lower the edge by anything from almost nothing to about 1.2 eV, depending on which states form it. If p, d or f levels of Pu form a band edge, spin–orbit coupling mixes them, which can brighten a weak or forbidden transition, though not one that parity forbids, and can shrink the spread between polarisations. r²SCAN+rVV10 misplaces the f levels of Pu, so the transitions from or to them are unreliable.", "The remaining notes are on the crystal's structure and ground state.", "Its volume ends 6% smaller than in the measured structure from which it began, which is beyond the usual error.", "The crystal's relaxation began in space group C2/m with 9 atoms in the primitive cell, and didn't keep that symmetry.", "The crystal lies 9 meV per atom above another structure of this formula, one from Alexandria in space group P2_1/c.", "The ground state's moments on plutonium are the spins alone, without the orbital moments that spin–orbit coupling brings. The real moments on plutonium, and their order, may be quite different, or they may vanish.", "The magnetic order is undecided, since the lowest states are too close to rank with confidence. The spins lie 7.1 Å or more apart and hardly couple, so they would be paramagnetic at all but the lowest temperatures.", "The gap depends on the order: in r²SCAN+rVV10 and on the same k-points, another state, with opposed spins and no net moment, has a gap that is 0.06 eV wider."]}, "run_times": {"this_property": ["HSE06 single point with band energies, 2 runs (9 atoms, 3×3×3 k-mesh, bands at 7 k-points, spin-polarised): 6.1 to 6.5 min each on 16 vCPUs (AMD EPYC).", "PBEsol+U single point, 2 runs (9 atoms, 12 k-points, spin-polarised): 11 to 12 s each on 4 vCPUs (AMD EPYC).", "PBEsol+U search for the lowest filling of the orbitals (9 atoms, 12 k-points, spin-polarised, light settings): 77 s on 4 vCPUs (AMD EPYC).", "r²SCAN+rVV10 single point with independent-particle optics, 2 runs (9 atoms, 168 k-points, spin-polarised): 93 s (1 k-point for the optics, 27 empty bands) and 4.5 min (59 empty bands) on 16 vCPUs (AMD EPYC).", "Together these used 5.1 vCPU-hours."]}}